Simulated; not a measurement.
{"material": "amorphous SiO₂/largely crystalline HfO₂ with an oxide layer of Tm, at 10.9×10¹⁴ cations/cm²", "family": "thinner and thicker dipole layers between amorphous silica and largely crystalline hafnia", "design": {"dopant": "Tm", "codopant": null, "share": 50, "cations": 12}, "added_cations_1e14_per_cm2": {"Tm": 10.88}, "method": "Learned potentials made this structure. NEP89 quenched the two films, and PET-MAD relaxed them, and then, with every mass set to 25 u, melted the middle of the stack at 5000 K, held it at 3200 K for 4.5 ps, cooled it to 1400 K in 9 ps and then to 100 K, and relaxed it. r²SCAN in our DFT code at 500 eV (PAW, Γ point, dipole correction) then relaxed it for up to 12 steps, towards 0.12 eV/Å. Atoms tagged 0 stayed where the potentials put them, and those tagged 2 moved as one body. The undoped stacks' and crystalline oxides' values were calculated beforehand in our DFT code, with the same PAW files. A threshold shift is the vacuum step of a blank, which is the same stack with a layer of HfO₂, less this stack's. The learned potential is poor for open 4f shells, so it melted Lu in place of Tm, and only the DFT relaxation tells the two apart. There Tm is trivalent, with its 4f electrons held in the core, so their levels are left out of the gap. The blank's layer has as many cations as this one. What HSE06 adds to the blank is taken from a blank with eight. No cell was tested for whether bonds still join the silica to the hafnia.", "check_against_measurements": "At this dose the method failed its check. With La, Al and Y, mean shifts from the blank were 0.37 V off, where predicting no shift gives 0.29, though the three came out in the measured order. From the stack with no layer, which wasn't the check's zero, they were 0.20 V off. The measured values were interpolated or scaled from other doses, and the other elements and quantities are unchecked at this one. No measured shift was compared for Tm.", "limits": "There is no silicon channel, gate metal or fixed charge, and the layer was put at the interface by hand. The potentials have no explicit long-range electrostatics. PET-MAD's energies favour large dipoles more than r²SCAN's do, so it probably exaggerates differences between layers. The slab's free faces can set its gap. The melt's height is fixed by an assumed volume for each oxide, which the added thickness mostly repeats.", "note": "This is one small glass. Its step scatters from glass to glass by 0.6 to 1.2 V, depending on the layer, so only the mean of many is a prediction. A state's shares are as our DFT code divides it among the atoms, and another division would give other shares.", "caution": "Some of these results are doubtful; see the notes after them.", "zero_of_the_shifts": "The blank only adds HfO₂ to HfO₂, which should shift nothing, yet its vacuum step lies 0.41 ± 0.05 V from that of the stack with no layer, for an unknown cause. So the zero of these shifts is unsure by about that much, and those from the blank were mostly more negative than the measured ones. This layer's mean shift is negative from the blank and positive from the stack with no layer, so the calculation doesn't show which way it moves a threshold.", "threshold_shift_of_all_cells_V": {"mean": -0.392, "standard_error": 0.08, "cells": 128, "mean_from_the_stack_with_no_layer": 0.018}, "r2SCAN": {"vacuum_step_hafnia_less_silica_eV": -1.068, "slab_gap_eV": 4.312, "highest_filled_state_shares": {"Si": 0.01, "O": 0.95, "Hf": 0.01, "Tm": 0.03}, "lowest_empty_state_shares": {"Si": 0.0, "O": 0.39, "Hf": 0.61, "Tm": 0.0}, "threshold_shift_V": -0.195, "largest_force_left_eV_per_angstrom": 0.11, "dopants": {"Tm": {"effective_coordination_number": 5.34, "oxygen_bond_angstrom": 2.204, "share_of_its_oxygens_on_Si": 0.4, "share_of_its_oxygens_on_Hf": 0.5}}, "Si_O_Si_bridges": 42, "oxygens_on_one_Si": 13, "O_O_bonds": 0}, "structure_from_the_learned_potentials": {"cell_angstrom": [10.5, 10.5, 30.0], "elements": "Si Si O O Si O Si O Si Si O O O O O O Si O O Si O O Si O O O O O Si O O O O Si O O Si Si O O Si O Si Si O O Si Si O O O O O O Si O O O O O O O Si O O Si O Si Si O O Si O O O Hf Hf O Hf Hf O Hf Hf O O O O O O Hf O O O O O O O O O Hf Hf O O O Hf Hf O O O Hf O O O O Hf O Hf O O Hf Hf O Hf Hf Hf Hf O O O O O Hf O Hf O O O O O Hf O O O Hf Tm O O O O O Tm Tm O O Tm O O Tm Tm O O Tm O Tm O Tm O O O Tm Tm O O Tm", "tags": "101011110001111000100001101100000001100111100011101010011100011000010001112212221112122122111221222121121112122221211122121121211122221121211122111111111111111111111111111111", "positions_angstrom": [[10.175, 2.481, 12.286], [3.743, 7.962, 6.149], [9.946, 4.053, 12.328], [6.683, 7.696, 8.044], [8.998, 1.61, 14.798], [1.269, 7.838, 9.538], [7.564, 5.592, 15.485], [2.724, 5.64, 9.232], [7.82, 4.75, 7.202], [2.595, 2.684, 7.478], [5.491, 1.182, 6.315], [3.282, 2.809, 12.215], [6.017, 8.56, 12.777], [0.769, 8.951, 12.688], [4.643, 1.349, 10.656], [7.615, 5.301, 8.72], [2.109, 6.927, 8.458], [10.08, 1.79, 8.315], [6.139, 6.984, 10.434], [6.416, 6.373, 8.928], [4.412, 10.348, 8.277], [3.906, 3.559, 7.798], [4.159, 0.345, 6.741], [0.486, 10.181, 9.425], [8.769, 8.878, 13.414], [9.396, 4.462, 7.039], [5.818, 2.96, 12.504], [3.949, 8.34, 11.381], [6.806, 7.455, 6.432], [1.114, 6.364, 7.326], [6.284, 1.548, 8.812], [2.072, 2.208, 8.915], [2.573, 7.153, 5.297], [4.028, 4.717, 8.919], [5.128, 5.672, 8.266], [9.077, 1.706, 13.162], [10.302, 8.704, 9.411], [6.64, 1.864, 7.246], [7.368, 5.939, 6.177], [3.03, 0.137, 12.9], [2.399, 1.476, 12.263], [6.302, 4.508, 15.608], [9.808, 8.206, 12.437], [9.496, 8.738, 6.504], [3.752, 9.564, 5.849], [1.523, 3.654, 6.805], [4.703, 2.834, 11.377], [0.695, 1.411, 9.533], [4.59, 4.041, 10.288], [0.493, 5.216, 5.109], [3.92, 2.684, 15.655], [6.892, 3.44, 6.969], [10.044, 6.614, 12.636], [9.544, 8.254, 8.065], [1.056, 6.641, 5.734], [9.529, 8.417, 10.786], [1.084, 1.994, 13.124], [10.28, 2.056, 10.749], [3.296, 7.754, 7.713], [2.926, 1.389, 6.588], [8.011, 1.134, 6.849], [7.433, 1.356, 15.072], [9.978, 5.218, 13.465], [10.473, 7.84, 5.552], [5.292, 7.533, 5.816], [9.605, 1.288, 6.821], [10.063, 10.273, 6.439], [5.348, 0.431, 9.516], [0.107, 3.94, 6.101], [7.954, 8.522, 5.962], [10.096, 2.412, 5.712], [5.591, 8.347, 11.22], [3.269, 5.659, 20.561], [8.192, 0.034, 19.577], [1.902, 3.942, 23.074], [8.622, 0.441, 24.456], [7.069, 2.462, 19.138], [4.621, 7.447, 22.88], [3.375, 0.443, 24.465], [6.036, 2.192, 23.355], [8.532, 5.687, 21.187], [1.633, 9.179, 19.319], [1.754, 2.215, 19.402], [9.873, 3.945, 22.87], [0.536, 2.236, 21.22], [9.872, 0.444, 22.874], [4.671, 2.196, 24.832], [5.828, 9.204, 21.121], [4.621, 0.447, 22.878], [0.789, 5.693, 23.356], [3.162, 5.625, 17.08], [5.306, 9.988, 15.381], [5.784, 2.117, 20.881], [9.87, 7.444, 22.87], [1.902, 7.445, 23.075], [2.37, 0.395, 15.734], [9.92, 2.196, 24.83], [7.48, 9.194, 24.879], [7.479, 5.689, 24.884], [6.874, 9.076, 19.033], [6.036, 9.193, 23.358], [2.88, 0.456, 18.867], [5.781, 4.168, 19.157], [2.229, 2.193, 24.891], [9.841, 7.221, 20.832], [9.616, 0.673, 20.852], [5.683, 5.71, 21.275], [2.23, 9.194, 24.89], [0.256, 9.177, 21.061], [3.374, 7.443, 24.467], [7.151, 0.443, 23.064], [4.621, 3.95, 22.88], [1.901, 0.443, 23.077], [0.054, 7.566, 15.514], [0.788, 2.193, 23.359], [3.244, 2.14, 20.865], [9.809, 3.79, 17.444], [8.619, 2.114, 17.814], [9.92, 9.189, 24.83], [8.625, 7.44, 24.456], [9.668, 4.022, 20.821], [7.478, 2.191, 24.879], [4.393, 0.372, 20.595], [4.32, 7.481, 20.647], [0.788, 9.192, 23.358], [2.077, 5.706, 18.79], [7.152, 3.943, 23.065], [8.404, 4.166, 19.107], [8.473, 2.317, 20.842], [3.158, 3.726, 18.896], [7.148, 7.441, 23.072], [3.374, 3.943, 24.466], [9.92, 5.69, 24.827], [8.624, 3.94, 24.455], [0.554, 5.655, 21.292], [3.169, 9.26, 20.893], [4.671, 5.694, 24.842], [5.379, 10.385, 18.817], [2.228, 5.694, 24.886], [4.387, 3.92, 20.696], [2.948, 7.643, 18.992], [8.4, 7.617, 19.407], [4.673, 9.196, 24.836], [6.034, 5.691, 23.363], [4.197, 9.115, 13.831], [7.068, 7.104, 15.422], [0.827, 4.901, 14.322], [0.531, 7.219, 19.211], [5.689, 7.405, 19.134], [1.056, 2.512, 17.379], [9.486, 0.194, 17.574], [9.692, 7.335, 17.389], [5.983, 9.646, 10.264], [7.951, 9.171, 17.2], [1.755, 6.3, 15.537], [0.553, 5.53, 17.277], [8.54, 5.16, 14.247], [5.878, 2.692, 14.566], [7.078, 5.832, 19.677], [0.569, 9.197, 17.542], [1.89, 0.884, 10.851], [4.659, 4.069, 17.218], [8.471, 5.425, 16.857], [7.328, 9.112, 14.929], [0.502, 3.979, 19.284], [2.137, 9.298, 11.147], [5.726, 2.156, 17.594], [9.819, 0.312, 15.389], [2.71, 8.007, 14.727], [4.286, 0.604, 16.942], [1.713, 2.332, 15.409], [0.352, 0.613, 19.291], [9.777, 2.882, 15.481], [0.999, 9.369, 14.986]]}, "structure_after_r2SCAN": {"cell_angstrom": [10.5, 10.5, 30.0], "elements": "Si Si O O Si O Si O Si Si O O O O O O Si O O Si O O Si O O O O O Si O O O O Si O O Si Si O O Si O Si Si O O Si Si O O O O O O Si O O O O O O O Si O O Si O Si Si O O Si O O O Hf Hf O Hf Hf O Hf Hf O O O O O O Hf O O O O O O O O O Hf Hf O O O Hf Hf O O O Hf O O O O Hf O Hf O O Hf Hf O Hf Hf Hf Hf O O O O O Hf O Hf O O O O O Hf O O O Hf Tm O O O O O Tm Tm O O Tm O O Tm Tm O O Tm O Tm O Tm O O O Tm Tm O O Tm", "tags": "101011110001111000100001101100000001100111100011101010011100011000010001112212221112122122111221222121121112122221211122121121211122221121211122111111111111111111111111111111", "positions_angstrom": [[10.069, 2.535, 12.116], [3.743, 7.962, 6.149], [9.736, 4.084, 12.049], [6.683, 7.696, 8.044], [9.084, 1.567, 14.577], [1.255, 7.828, 9.525], [7.422, 5.54, 15.24], [2.73, 5.646, 9.238], [7.82, 4.75, 7.202], [2.595, 2.684, 7.478], [5.491, 1.182, 6.315], [3.216, 2.864, 12.097], [6.085, 8.632, 12.727], [0.851, 8.837, 12.52], [4.588, 1.318, 10.618], [7.615, 5.301, 8.72], [2.109, 6.927, 8.458], [10.08, 1.79, 8.315], [6.159, 6.994, 10.433], [6.416, 6.373, 8.928], [4.412, 10.348, 8.277], [3.906, 3.559, 7.798], [4.159, 0.345, 6.741], [0.57, 10.175, 9.296], [8.929, 8.972, 13.379], [9.396, 4.462, 7.039], [5.751, 2.764, 12.547], [4.017, 8.419, 11.349], [6.806, 7.455, 6.432], [1.114, 6.364, 7.326], [6.284, 1.548, 8.812], [2.072, 2.208, 8.915], [2.573, 7.153, 5.297], [4.028, 4.717, 8.919], [5.128, 5.672, 8.266], [8.984, 1.71, 12.963], [10.322, 8.741, 9.369], [6.64, 1.864, 7.246], [7.368, 5.939, 6.177], [2.929, 0.212, 12.82], [2.317, 1.552, 12.166], [6.239, 4.379, 15.345], [9.835, 8.234, 12.308], [9.496, 8.738, 6.504], [3.752, 9.564, 5.849], [1.523, 3.654, 6.805], [4.688, 2.798, 11.366], [0.701, 1.402, 9.49], [4.633, 4.024, 10.275], [0.493, 5.216, 5.109], [3.804, 2.542, 15.517], [6.892, 3.44, 6.969], [9.895, 6.628, 12.367], [9.544, 8.254, 8.065], [1.056, 6.641, 5.734], [9.48, 8.563, 10.709], [0.986, 2.103, 12.965], [10.208, 2.022, 10.632], [3.296, 7.754, 7.713], [2.926, 1.389, 6.588], [8.011, 1.134, 6.849], [7.651, 0.987, 14.988], [9.838, 5.236, 13.199], [10.473, 7.84, 5.552], [5.292, 7.533, 5.816], [9.605, 1.288, 6.821], [10.063, 10.273, 6.439], [5.354, 0.431, 9.506], [0.107, 3.94, 6.101], [7.954, 8.522, 5.962], [10.096, 2.412, 5.712], [5.653, 8.383, 11.18], [3.217, 5.552, 20.247], [8.228, -0.156, 19.281], [1.839, 3.836, 22.747], [8.559, 0.335, 24.129], [6.991, 2.317, 18.799], [4.557, 7.34, 22.553], [3.312, 0.337, 24.138], [5.973, 2.086, 23.028], [8.473, 5.59, 20.845], [1.598, 9.073, 19.025], [1.695, 2.121, 19.126], [9.81, 3.839, 22.543], [0.483, 2.136, 20.906], [9.809, 0.338, 22.546], [4.608, 2.09, 24.505], [5.762, 9.092, 20.812], [4.558, 0.341, 22.551], [0.726, 5.587, 23.028], [3.113, 5.558, 16.822], [5.338, 10.225, 15.097], [5.736, 2.037, 20.615], [9.807, 7.338, 22.544], [1.838, 7.339, 22.748], [2.47, 0.172, 15.561], [9.856, 2.09, 24.503], [7.416, 9.088, 24.552], [7.416, 5.583, 24.558], [6.871, 8.992, 18.67], [5.973, 9.087, 23.03], [2.884, 0.358, 18.614], [5.714, 4.024, 18.833], [2.166, 2.087, 24.564], [9.788, 7.119, 20.512], [9.586, 0.56, 20.54], [5.631, 5.618, 20.933], [2.167, 9.088, 24.563], [0.23, 9.058, 20.761], [3.311, 7.337, 24.14], [7.088, 0.337, 22.737], [4.558, 3.844, 22.553], [1.838, 0.337, 22.75], [0.054, 7.406, 15.216], [0.725, 2.087, 23.032], [3.192, 2.049, 20.588], [9.715, 3.732, 17.168], [8.59, 1.996, 17.581], [9.857, 9.083, 24.503], [8.562, 7.333, 24.13], [9.587, 3.912, 20.5], [7.415, 2.084, 24.552], [4.358, 0.285, 20.327], [4.281, 7.387, 20.324], [0.724, 9.086, 23.032], [2.005, 5.601, 18.51], [7.088, 3.837, 22.738], [8.331, 4.053, 18.799], [8.424, 2.185, 20.495], [3.098, 3.605, 18.586], [7.085, 7.335, 22.745], [3.311, 3.837, 24.139], [9.857, 5.584, 24.5], [8.561, 3.834, 24.128], [0.498, 5.56, 20.965], [3.125, 9.16, 20.585], [4.608, 5.588, 24.515], [5.497, 10.493, 18.583], [2.165, 5.588, 24.559], [4.332, 3.818, 20.384], [2.902, 7.536, 18.704], [8.342, 7.536, 19.097], [4.61, 9.09, 24.509], [5.971, 5.585, 23.036], [4.136, 9.182, 13.707], [6.873, 7.043, 15.174], [0.713, 4.876, 13.963], [0.478, 7.121, 18.883], [5.637, 7.361, 18.785], [0.909, 2.337, 17.141], [9.519, 0.142, 17.268], [9.647, 7.235, 17.075], [6.055, 9.663, 10.217], [7.976, 9.077, 16.88], [1.748, 6.145, 15.217], [0.497, 5.397, 16.962], [8.426, 5.2, 14.004], [5.939, 2.293, 14.622], [7.026, 5.734, 19.308], [0.56, 9.097, 17.209], [1.821, 0.913, 10.786], [4.597, 4.025, 16.904], [8.338, 5.405, 16.625], [7.259, 9.077, 14.664], [0.456, 3.892, 19.001], [2.195, 9.343, 11.011], [5.812, 2.125, 17.088], [10.231, 0.532, 15.132], [2.738, 7.926, 14.547], [4.236, 0.577, 16.76], [1.641, 2.057, 15.226], [0.351, 0.476, 19.002], [9.592, 2.961, 15.243], [1.004, 9.228, 14.821]]}, "notes_on_the_results": {"known_limit": "Where our DFT code holds a lanthanide's 4f shell in the core, it uses pslibrary's PAW files with an added f projector. That projector was set by agreement with VASP, so a repeat in VASP isn't wholly independent. "}, "run_times": ["melt and quench of 2 cells with the learned potential PET-MAD, 64 runs (174 atoms): 3,238 to 5,021 s each on 4 vCPUs (AMD EPYC).", "r²SCAN relaxation in our DFT code, 128 runs (174 atoms): 156 to 1,093 s each on 16 vCPUs (AMD EPYC, Intel Xeon).", "HSE06 single point in our DFT code, 4 runs (174 atoms): 609 to 1,750 s each on 16 vCPUs (AMD EPYC, Intel Xeon)."]}